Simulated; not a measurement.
{"step": "MoI4* + Zn* → MoI3* + ZnI*", "covered_by": "Zn*, 16 in the cell, or 14.3 a nm²", "face": "Mo(110)", "about": "Part of a network of reactions for the thermal atomic layer deposition of Mo on itself. The slab was cut from the crystal at rev-vdW-DF2's lattice (a = 3.149 Å), and is 6.7 Å thick, with its lowest 50% of atoms held. In rev-vdW-DF2's tests of this slab with Cl, CO and an adatom, a finer k-mesh than the energies' moved an energy of adsorption by up to 0.03 eV (1.5%), a wider cell (where the site was the same) by 0.02 eV (0.8%), and more held layers by 0.02 eV (0.9%), where the percentages are of those energies' mean size. ", "method": "Plane-wave PAW DFT in our DFT code. rev-vdW-DF2 made the structures and vibrations, from starts that learned potentials proposed, and r²SCAN+rVV10, optB88-vdW and RPBE are single points on those structures. optB88-vdW is close kin to rev-vdW-DF2, so their agreement shows little. RPBE has no dispersion, so it binds large fragments too weakly, to the slab and to each other. A star marks what is adsorbed. Energies are electronic, with no zero-point energy unless they say so. PET-MAD ran with D3 dispersion. The slab is Mo64, with its lowest 32 atoms held, in a cell of 1.12 nm² by 27.5 Å, with a dipole correction. Its k-mesh is 2×2 shifted for structures and 3×3 for energies, which are extrapolated from a Gaussian smearing of 0.2 eV. Each energy had a search for lower electronic states. rev-vdW-DF2's also tested for a magnet, and the other methods have spin only where it found one. In a bond or a structure the slab's atoms are marked (s) and the layer's (l), and z is from the slab's highest atom under the layer alone. Atoms count as bonded within 1.22 times the sum of their covalent radii plus 0.1 Å, and hollows of different stacking aren't told apart. Wavenumbers are with the slab held still, so by the reduced mass the stretch of a bond to one of its atoms is too low, by up to about half where that atom is much the lighter. The layer is held still too, so the stretch of a heavy atom's bond to one of its light atoms can be several times too low. The layer serves as the surface. Its atoms stay near their places in the lowest arrangement found in which all touch the slab, and none of the slab's moves by over about 1.8 Å. Each energy is taken against that layer alone. Whatever the equation names is added to the whole layer. Whether such a layer would form, or last at a process's temperature, isn't tested here. Each reactant and product is at its lowest found, in a cell of its own with the whole layer.", "the_layer_alone_in_rev-vdW-DF2": {"copies_by_their_bonds": {"Zn to 4 Mo": 16}, "contacts_of_bonding_length_between_copies": {"Zn–Zn": 32}}, "search": "The learned potential PET-MAD began 36 scans and 80 guesses with the bonds half made, and refined the lowest. DFT tried 1 of its lowest paths, and a lower one may exist. Moves between sites are taken to be faster than the step.", "known_errors": ["Against 15 barriers of small molecules on Ru, Rh, Ir and NiAl, derived from measurements (three are those of functionals that match molecular beams, one of them RPBE), the mean absolute error was 0.41 eV (46% of the mean size) in rev-vdW-DF2, 0.50 (55%) in r²SCAN+rVV10, 0.35 (39%) in optB88-vdW and 0.16 (18%) in RPBE. On average rev-vdW-DF2 put the 7 from the gas 0.56 eV (77%) too low, the 5 splittings on the surface 0.29 eV (31%) too low and the 3 recombinations 0.28 eV (22%) too high. In rev-vdW-DF2, 29 differences between them of over 0.2 eV (0.87 on average) were 58% off, and 86% had the right sign. So rev-vdW-DF2 missed our pass mark (0.2 eV and 25%, with differences under 50% off and 85% right in sign). RPBE met it. Trends between faces are barely tested. No measured case had a halogen, a precursor or a large ligand, or was on Mo or a silicide.", "In all 26 whole reactions that were checked against tabulated enthalpies (of metal halides, carbonyls and RuO₄), all four methods put the way from the gaseous precursor to the film too far uphill, by a mean 1.6 to 1.9 eV a molecule (47% to 57% of the mean size). Their spread doesn't show this error, and how it's shared among the steps is unknown.", "That check is of clean faces. Among spectators only two values were checked, water's binding among O on Ru and CO's barrier to burning among O on Rh (with 0.44 of a layer, against the measured 0.5), and the mean absolute error was 0.18 eV (20% of the mean size) in rev-vdW-DF2, 0.33 (37%) in r²SCAN+rVV10, 0.18 (21%) in optB88-vdW and 0.27 (30%) in RPBE. These are too few for a pass.", "A lower arrangement may exist. A fragment that is no step's reactant has seldom had such a start.", "Of 161 random states and tops on covered faces, a search twice as long from another seed found one lower by over 0.1 eV for 29 (18%), by 1.12 eV at most, and only a higher one for 25. It found one for 1 of the 2 that had none.", "In 14 random cases with no spin in the narrower cells, VASP's r²SCAN+rVV10 gave the saddles' heights over their two ends within 0.008 eV of this program's on average (1.0% of their mean size), and 0.04 eV at worst."], "outcome": "On the lowest proposed path DFT couldn't converge this step's saddle, so the barrier is only an estimate, which may be too high or too low. The top is no stationary point: DFT relaxed it with its reacting coordinates held where PET-MAD's path was highest, and with springs on any other bond within the adsorbate that was about to part. Its distances from the slab were held too, as a first relaxation slid away from that point or was otherwise unsound. ", "in_rev-vdW-DF2": {"apart": {"MoI4*": "Mo to 4 Zn; I to 2 Zn (×3); I to 1 Zn", "Zn*": "Zn to 4 Zn"}, "at_the_top": {"bonds_to_the_slab_Å": {"Mo1–Zn(l)": [2.58, 2.61, 2.7, 3.07], "I3–Zn(l)": [2.87], "I4–Zn(l)": [3.02], "I5–Zn(l)": [2.85], "Zn6–Zn(l)": [2.46, 2.61, 2.71]}, "own_bonds_Å": {"Mo1–I3": 2.77, "Mo1–I4": 2.76, "Mo1–I5": 2.85, "I2–Zn6": 2.48}, "bader_charge_e": -0.72, "bader_charges_e": {"Mo1": 0.54, "I2": -0.41, "I3": -0.37, "I4": -0.38, "I5": -0.35, "Zn6": 0.25}, "work_function_eV": {"the_layer_alone": 4.59, "with_it": 5.04}, "moment_of_the_cell_μB": 2.28, "wavenumbers_cm-1": "9 14 17 26 31 42 49 56 58 61 70 73 75 102 131 167 189 250", "structure_Å": "Mo1 0.00 0.00 4.14; I2 -4.22 -1.91 6.43; I3 -0.01 -2.69 4.82; I4 -0.62 2.60 4.84; I5 2.76 0.31 4.75; Zn6 -4.60 -2.77 4.13; Zn(l) 0.65 1.47 2.12; Zn(l) -2.06 1.24 2.23; Zn(l) -1.29 -1.23 2.23; Zn(l) 1.45 -1.12 2.15; Zn(l) -0.37 -3.86 2.23; Zn(l) -0.31 4.04 2.21; Zn(l) 3.41 1.47 2.22; Zn(l) -3.95 -1.08 2.12; Zn(l) -3.16 -3.73 2.18; Zn(l) -5.82 -3.78 2.25"}}, "notes": ["The equation's Zn* is a further atom on the whole layer, which is often bound more weakly than the layer's own, and its coverage isn't the layer's. Handing the same piece to the layer's own atoms is another step, the plain splitting.", "Where a top lies below the reactants or the products, the barrier is only the rise to the higher of those."], "run_times": ["a search for a fragment's layers with the learned potential PET-MAD (89 atoms): 1,170 s on 16 vCPUs (AMD EPYC).", "anneals by molecular dynamics, and relaxations with a learned potential, and not DFT (80 atoms): 114 s on one shared H100.", "relaxations with a learned potential, and not DFT (80 atoms): 1 s on one shared H100.", "rev-vdW-DF2 relaxation of a slab in our DFT code, 2 runs (80 atoms): 41 to 76 s each on 16 vCPUs (AMD EPYC, Intel Xeon).", "rev-vdW-DF2 single point on a slab in our DFT code, with a search for lower electronic states, 4 runs (80 to 86 atoms): 30 to 761 s each on 16 vCPUs (AMD EPYC, Intel Xeon).", "a search for a fragment's poses with the learned potential PET-MAD (85 atoms): 632 s on 16 vCPUs (Intel Xeon).", "a search for a step's saddles with the learned potential PET-MAD (86 atoms): 2,625 s on 16 vCPUs (AMD EPYC).", "rev-vdW-DF2 search for a saddle and its ends in our DFT code, with the learned potential PET-MAD choosing the steps (86 atoms): 19,425 s on 16 vCPUs (Intel Xeon).", "r²SCAN+rVV10 single point on a slab in our DFT code, with a search for lower electronic states, 2 runs (80 to 86 atoms): 274 to 846 s each on 16 vCPUs (Intel Xeon).", "optB88-vdW single point on a slab in our DFT code, with a search for lower electronic states, 2 runs (80 to 86 atoms): 66 to 518 s each on 16 vCPUs (AMD EPYC, Intel Xeon).", "RPBE single point on a slab in our DFT code, with a search for lower electronic states, 2 runs (80 to 86 atoms): 69 to 546 s each on 16 vCPUs (AMD EPYC, Intel Xeon).", "rev-vdW-DF2 relaxation of a held top in our DFT code, with the learned potential PET-MAD choosing the steps (86 atoms): 443 s on 16 vCPUs (Intel Xeon).", "rev-vdW-DF2 force constants of an adsorbate by finite differences in our DFT code (86 atoms): 1,279 s on 16 vCPUs (AMD EPYC)."]}